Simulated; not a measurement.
{"formula": "La2Zn", "space_group": "Cmcm", "property": "electric field gradients and quadrupole couplings", "method": {"name": "r²SCAN", "program": "dft", "known_error": "In our tests on 74 crystals, 83 quadrupole couplings of various elements lay typically 10% from the measured ones, and within 25% four times in five, though small ones can be far off."}, "notes": ["The gradients are for atoms at rest. Vzz is the tensor's principal value of largest size. A coupling is the size of eQVzz/h, for the isotope's tabulated quadrupole moment Q (Stone, IAEA, INDC(NDS)-0833, 2021). A site's number counts its element's sites in the structure's order."], "caution": "Some of these results are doubtful; see the notes after them.", "structure": {"cell": {"a": 3.84, "b": 17.402, "c": 5.434}, "sites": [["La", "4c", 0, 0.0738, 0.25], ["La", "4c", 0, 0.7797, 0.25], ["Zn", "4c", 0, 0.4256, 0.25]], "relaxed_in": "r²SCAN", "starting_structure": "a calculated one from the Alexandria database"}, "values": {"sites": {"La1": {"Vzz_1e21_V_per_m2": -0.88, "asymmetry": 0.25, "Vzz_axis": "along a", "isotope": "139La", "quadrupole_coupling_size_MHz": 4.4, "highest_NQR_line_MHz": 0.936}, "La2": {"Vzz_1e21_V_per_m2": 17.8, "asymmetry": 0.44, "Vzz_axis": "along c", "isotope": "139La", "quadrupole_coupling_size_MHz": 88.8, "highest_NQR_line_MHz": 18.7}, "Zn": {"Vzz_1e21_V_per_m2": 0.64, "asymmetry": 0.72, "isotope": "67Zn", "quadrupole_coupling_size_MHz": 1.87, "highest_NQR_line_MHz": 0.519}}}, "ground_state": {"method": "r²SCAN", "program": "dft", "energy_above_hull_meV_per_atom": 24, "magnetic_order": "none"}, "notes_on_the_results": {"notes": ["At Zn, a coarser mesh of k-points may change the gradient by up to a quarter, or by 0.04 × 10²¹ V/m² where it is small.", "The remaining notes are on the crystal's structure and ground state.", "The crystal lies 24 meV per atom above another structure of this formula, one built by analogy with a form of La₂Mg, in space group I4/mmm."]}, "run_times": {"this_property": ["r²SCAN single point with electric field gradients, 2 runs (6 atoms): 15 s (1,080 k-points) and 35 s (2,250 k-points) on 16 vCPUs (Intel Xeon)."]}}